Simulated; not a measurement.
{"formula": "BaCuCmSe3", "space_group": "Cmcm", "property": "band gap", "method": {"name": "HSE06, without phonons or spin–orbit coupling, but for the values that name the coupling", "program": "dft", "known_error": "We have no test on such magnets, and in our tests on four magnetic dioxides of actinides HSE06 missed the measured gap by 0.3 eV on average."}, "notes": ["Whether the gap is direct is judged in the zone of the magnetic cell, which is twice as large as the crystal's primitive cell and folds its bands.", "That is with the moments along c, and is only an estimate, since a magnet's band edges may be other states in the two methods.", "The remaining notes are on the crystal's structure and ground state.", "Nearly all the compounds of Cm from which the hull is built are copies of like elements' compounds, so a missing competing phase is likelier than usual.", "r²SCAN+rVV10 can choose the wrong magnetic order, or give one to a crystal that really has none."], "caution": "The crystal's structure or ground state is in some doubt; see the notes after the results.", "structure": {"cell": {"a": 4.191, "b": 13.918, "c": 10.768}, "sites": [["Ba", "4c", 0, 0.2542, 0.25], ["Cu", "4c", 0, 0.533, 0.25], ["Cm", "4a", 0, 0, 0], ["Se", "4c", 0, 0.9317, 0.25], ["Se", "8f", 0, 0.3632, 0.5657]], "relaxed_in": "r²SCAN+rVV10", "starting_structure": "a guess, made by putting other elements into another crystal's structure, with its cell estimated from like compounds, by learned potentials and a fit to DFT's volumes"}, "values": {"band_gap_eV": 1.84, "gap_type": "indirect", "least_direct_gap_eV": 2.09, "band_gap_with_spin_orbit_eV": 1.73}, "ground_state": {"method": "r²SCAN+rVV10", "program": "dft", "energy_above_hull_meV_per_atom": 0, "band_gap_eV": 1.31, "band_gap_with_spin_orbit_eV": 1.2, "magnetic_order": "antiferromagnetic"}, "notes_on_the_results": {"notes": ["The gap with spin–orbit coupling is HSE06's, less the 0.11 eV that the coupling takes from the gap in r²SCAN+rVV10 on this structure.", "The remaining notes are on the crystal's structure and ground state.", "The ground state's band edges weren't searched for again with spin–orbit coupling, so its gap with that may be too wide."]}, "run_times": {"this_property": ["HSE06 single point with band energies (24 atoms, 12 k-points, bands at 5 k-points, spin-polarised): 10 min on 32 vCPUs (Intel Xeon)."]}}